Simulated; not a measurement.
{"formula": "Ca2BiScO6", "space_group": "P2_1/c", "property": "electronic permittivity and Born charges", "method": {"name": "HSE06 perturbation theory, with the ions held, on the structure from r²SCAN", "program": "dft", "known_error": "In our tests of HSE06 on 19 crystals without moments, the electronic permittivity was typically 2% from the measured one, and at worst 35% too low."}, "notes": ["Those differ slightly, which adds to the error of any difference between the runs, and can by itself fail a check.", "The indices and the reflectance, at normal incidence, hold well below the gap and above the vibrations, and the polarisability is by Clausius and Mossotti's relation. A single permittivity is a mean over directions, and the single index and the reflectance follow from the mean electronic permittivity. The principal indices are listed lowest first, and the birefringence is their spread.", "Tensors have x along a and y in the plane of a and b, and a Born tensor is that of the atom at its site's listed position, with a row for each direction of the field. An element's sites are numbered in the structure's order.", "The structure's stability wasn't tested in HSE06.", "The values leave out spin–orbit coupling.", "The remaining notes are on the crystal's structure and ground state.", "The gap in r²SCAN is typically 20 to 30% too narrow, by our tests."], "caution": "Some of these results are doubtful; see the notes after them.", "structure": {"cell": {"a": 5.57, "b": 5.769, "c": 9.739, "beta": 124.76}, "sites": [["Ca", "4e", 0.2655, 0.0553, 0.7502], ["Bi", "2a", 0, 0, 0], ["Sc", "2d", 0.5, 0, 0.5], ["O", "4e", 0.1396, 0.0437, 0.2495], ["O", "4e", 0.2542, 0.7001, 0.0583], ["O", "4e", 0.3605, 0.2, 0.0573]], "relaxed_in": "r²SCAN", "starting_structure": "a calculated one from the Alexandria database"}, "values": {"electronic_permittivity": 4.12, "refractive_index": 2.03, "principal_refractive_indices": [2.02, 2.027, 2.039], "birefringence": 0.019, "reflectance_below_the_gap": 0.115, "electronic_polarisability_Å3_per_formula_unit": 15.6, "electronic_permittivity_tensor": [[4.1, 0, 0.01], [0, 4.16, 0], [0.01, 0, 4.08]], "born_charges_e": [{"site": "Ca", "mean": 2.4, "tensor": [[2.44, -0.11, 0.08], [-0.21, 2.43, 0], [-0.05, -0.12, 2.34]]}, {"site": "Bi", "mean": 4.88, "tensor": [[4.85, -0.26, 0.4], [0.21, 4.95, 0.04], [-0.31, 0.08, 4.85]]}, {"site": "Sc", "mean": 4.36, "tensor": [[4.31, -0.46, -0.73], [0.44, 4.48, -0.05], [0.61, -0.35, 4.3]]}, {"site": "O1", "mean": -2.33, "tensor": [[-1.98, -0.06, 0.02], [-0.19, -1.74, -0.02], [-0.06, 0.05, -3.27]]}, {"site": "O2", "mean": -2.34, "tensor": [[-2.53, 0.72, 0.02], [0.79, -2.68, 0.1], [-0.01, 0.11, -1.81]]}, {"site": "O3", "mean": -2.35, "tensor": [[-2.51, -0.76, 0.04], [-0.72, -2.72, 0.12], [-0.02, 0.1, -1.83]]}]}, "ground_state": {"method": "r²SCAN", "program": "dft", "energy_above_hull_meV_per_atom": 0, "magnetic_order": "none"}, "notes_on_the_results": {"notes": ["The field's k-mesh was a little too coarse. So HSE06's response is corrected by two thirds of the change that r²SCAN shows from that mesh to a converged one, since HSE06's electronic permittivity changed by about that share in our tests. Uncorrected, the mean electronic permittivity is 4.10."]}, "run_times": {"this_property": ["HSE06 single point (20 atoms, 24 k-points): 12 s on 16 vCPUs (AMD EPYC).", "HSE06 DFPT permittivity and Born charges with their ground state (20 atoms, 24 k-points): 11 min on 16 vCPUs (Intel Xeon).", "r²SCAN DFPT permittivity and Born charges with their ground state (20 atoms, 24 k-points): 45 s on 16 vCPUs (AMD EPYC).", "r²SCAN DFPT permittivity and Born charges with their ground state (20 atoms, 60 k-points, further k-points of its own for the field's response): 85 s on 4 vCPUs (Intel Xeon Platinum 8375C).", "Together these used 3.4 vCPU-hours."]}}